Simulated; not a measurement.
{"formula": "Na2Cu(AsO4)(CO3)", "space_group": "P2_1/m", "property": "electric field gradients and quadrupole couplings", "method": {"name": "r²SCAN", "program": "dft", "known_error": "In our tests on 74 crystals, none a known magnet or with a U, 83 quadrupole couplings lay typically 10% from the measured ones, but small ones can be far off, and in four salts with nearly degenerate d orbitals Fe's Mössbauer splittings were mostly 1.6 to 3 times too large."}, "notes": ["The gradients are for atoms at rest. Vzz is the tensor's principal value of largest size. A coupling is the size of eQVzz/h, for the isotope's tabulated quadrupole moment Q (Stone, IAEA, INDC(NDS)-0833, 2021). A site's number counts its element's sites in the structure's order.", "The gradients are those of the magnetic state, whose order, uneven filling of the orbitals or slight distortion can give a site a gradient or an asymmetry that the structure's symmetry forbids. Where it makes a site's atoms differ, the largest is given. An NQR line leaves out the hyperfine field of that order, which would split it.", "The remaining notes are on the crystal's structure and ground state.", "r²SCAN can choose the wrong magnetic order, or give one to a crystal that really has none."], "caution": "Some of these results are doubtful; see the notes after them.", "values": {"sites": {"Na": {"Vzz_1e21_V_per_m2": 1.14, "asymmetry": 0.82, "isotope": "23Na", "quadrupole_coupling_size_MHz": 2.86, "highest_NQR_line_MHz": 1.58}, "Cu": {"Vzz_1e21_V_per_m2": 3.3, "asymmetry": 0.6, "Vzz_axis": "along b (towards a neighbouring O)", "isotope": "63Cu", "quadrupole_coupling_size_MHz": 17.5, "highest_NQR_line_MHz": 9.28}, "C": {"Vzz_1e21_V_per_m2": 2.94, "asymmetry": 0.33}, "As": {"Vzz_1e21_V_per_m2": 1.26, "asymmetry": 0.16, "isotope": "75As", "quadrupole_coupling_size_MHz": 9.47, "highest_NQR_line_MHz": 4.76}, "O1": {"Vzz_1e21_V_per_m2": 9.0, "asymmetry": 0.63, "isotope": "17O", "quadrupole_coupling_size_MHz": 5.57, "highest_NQR_line_MHz": 1.57}, "O2": {"Vzz_1e21_V_per_m2": 10.5, "asymmetry": 0.92, "isotope": "17O", "quadrupole_coupling_size_MHz": 6.48, "highest_NQR_line_MHz": 1.74}, "O3": {"Vzz_1e21_V_per_m2": 12.1, "asymmetry": 0.69, "isotope": "17O", "quadrupole_coupling_size_MHz": 7.48, "highest_NQR_line_MHz": 2.08}, "O4": {"Vzz_1e21_V_per_m2": 9.5, "asymmetry": 0.53, "isotope": "17O", "quadrupole_coupling_size_MHz": 5.88, "highest_NQR_line_MHz": 1.68}, "O5": {"Vzz_1e21_V_per_m2": 12.7, "asymmetry": 0.47, "isotope": "17O", "quadrupole_coupling_size_MHz": 7.86, "highest_NQR_line_MHz": 2.27}, "O6": {"Vzz_1e21_V_per_m2": 13.4, "asymmetry": 0.48, "isotope": "17O", "quadrupole_coupling_size_MHz": 8.31, "highest_NQR_line_MHz": 2.39}}}, "structure": {"cell": {"a": 5.198, "b": 6.554, "c": 8.989, "beta": 91.4}, "sites": [["Na", "4f", 0.2348, 0.0063, 0.2675], ["Cu", "2e", 0.2118, 0.25, 0.8474], ["C", "2e", 0.2797, 0.25, 0.5773], ["As", "2e", 0.7085, 0.25, 0.0751], ["O", "2e", 0.0539, 0.25, 0.6348], ["O", "2e", 0.3156, 0.25, 0.4411], ["O", "2e", 0.3817, 0.25, 0.0495], ["O", "2e", 0.4663, 0.25, 0.6762], ["O", "2e", 0.8438, 0.25, 0.9071], ["O", "4f", 0.2005, 0.5479, 0.8199]], "relaxed_in": "r²SCAN", "starting_structure": "a calculated one from the Materials Project"}, "ground_state": {"method": "r²SCAN", "program": "dft", "energy_above_hull_meV_per_atom": 5, "magnetic_order": "antiferromagnetic"}, "notes_on_the_results": {"notes": ["By Löwdin's projections, Cu's d orbitals hold 9.04 electrons, and dxy + dx²−y² − (dxz + dyz)/2 − dz² is +0.14, with z along the axis of Vzz. These counts move charge from anions to cations, so they compare only between sites with like neighbours, and to about 0.03 electron. A positive imbalance makes Vzz more positive, but uneven p orbitals, which aren't counted, often outweigh it.", "Where the asymmetry is near 1, Vzz's sign and axis say little.", "The remaining notes are on the crystal's structure and ground state.", "Without a U, the gap in r²SCAN of a compound with moments on an open d shell can be several times too narrow."]}, "run_times": {"this_property": ["r²SCAN single point with electric field gradients (48 atoms, 60 k-points, spin-polarised): 97 s on 16 vCPUs (Intel Xeon).", "r²SCAN single point (48 atoms, 60 k-points, spin-polarised): 1.8 min on 16 vCPUs (Intel Xeon).", "Together these used 55 vCPU-minutes."]}}